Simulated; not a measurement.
{"formula": "Pt2RhSi", "space_group": "C2/m", "property": "orbital make-up of the electronic states", "method": {"name": "r²SCAN, with Löwdin's projections of the states", "program": "our DFT code", "known_error": "In our tests on 61 crystals, our DFT code and VASP agreed within 0.05 eV on a centre and 1 point on a share nine times in ten, but another choice of orbitals often changes a share by 10 to 60% of itself, and typically moves a centre by 0.1 eV, or by 0.3 for an early metal's d and 0.7 for a metal's p."}, "notes": ["Our DFT code projects the states on free atoms' orbitals, made orthogonal by Löwdin's method, and our own script averages over energy, so counts and shares are approximate.", "A shell's centre is the mean energy of the middle 80% of its filled states, over all its element's atoms, and its marks are the means around their 10% and 90% points. Its count includes its share of the bonds, so a formally empty shell has one too.", "Energies are from the Fermi level, and states are counted down to −12 eV, or −17 for Si 3p. A shell may have gaps between its marks, so its centre is a mean and needn't be a level. Weight in a distant band can pull a mark far out, and the centre too.", "Densities of states are of both spins, and are converged to about 5%, except beside narrow peaks and in dips. Those at the Fermi level are averaged over about 0.1 eV, so beside a steep edge they take in its tail.", "The rest of the states lies in shells that aren't named, such as most elements' outer s, or in no orbital, as between the atoms. Most metals' empty p shells aren't projected on, so their neighbours' counts and shares take in part of that weight.", "These states are calculated without spin–orbit coupling, which would split Pt 5d."], "values": {"filled_shells": {"Pt 5d": {"electrons_per_atom": 8.9, "centre_eV": -3.9, "lower_mark_eV": -6.4, "upper_mark_eV": -1.3}, "Rh 4d": {"electrons_per_atom": 8.3, "centre_eV": -2.9, "lower_mark_eV": -5.9, "upper_mark_eV": -0.7}, "Si 3p": {"electrons_per_atom": 2.6, "centre_eV": -5.35, "lower_mark_eV": -7.6, "upper_mark_eV": -2.0}}, "states_at_the_fermi_level_per_eV_per_atom": 0.74, "mean_states_per_eV_per_atom_in_ranges_from_the_fermi_level": {"−1.5 to 0 eV": 0.74, "−0.3 to 0 eV": 0.62, "0 to 0.3 eV": 0.71, "0 to 1.5 eV": 0.39}, "shares_at_the_fermi_level_percent": {"Rh 4d": 47, "Pt 5d": 42, "Si 3p": 3, "the rest": 8}, "states_at_the_fermi_level_per_eV_per_atom_of_its_element": {"Pt 5d": 0.62, "Rh 4d": 1.38, "Si 3p": 0.1}}, "structure": {"cell": {"a": 7.721, "b": 7.631, "c": 5.379, "beta": 133.79}, "sites": [["Pt", "4g", 0, 0.2343, 0], ["Pt", "4i", 0.2058, 0, 0.8654], ["Rh", "4h", 0, 0.3181, 0.5], ["Si", "4i", 0.2255, 0, 0.4443]], "relaxed_in": "r²SCAN", "starting_structure": "a calculated one, made by putting other elements into a structure from the Materials Project or the Crystallography Open Database and relaxing it with the learned potential PET-OMat"}, "ground_state": {"method": "r²SCAN", "program": "our DFT code", "energy_above_hull_meV_per_atom": 93, "magnetic_order": "none"}, "notes_on_the_results": {"notes": ["Within 1.5 eV of the Fermi level the density of states, per eV and atom and averaged over about 0.1 eV, is highest (1.04) at the lower end of that range. Within 1.5 eV of the Fermi level it is lowest (0.14) at +0.55 eV."]}, "run_times": {"this_property": ["Our DFT code, r²SCAN single point with density of states (8 atoms, 576 k-points, 3,825-point k-mesh for the density of states): 39 s on 16 vCPUs (AMD EPYC)."]}}